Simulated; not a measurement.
{"formula": "C12H8Hg2I4N6", "space_group": "P-1", "property": "electric field gradients and quadrupole couplings", "method": {"name": "r²SCAN+rVV10", "program": "dft", "known_error": "These runs use's own PAW data, which differ from the ground state's."}, "notes": ["The gradients are for atoms at rest. Vzz is the tensor's principal value of largest size. A coupling is the size of eQVzz/h, for the isotope's tabulated quadrupole moment Q (Stone, IAEA, INDC(NDS)-0833, 2021). A site's number counts its element's sites in the structure's order.", "Spin–orbit coupling is left out, which can move the gradients at and beside Hg and I. In our tests it moved some heavy elements' by next to nothing, and Bi's in Bi₂Se₃ by over half.", "We haven't compared a gradient at Hg with measurement, so the known error doesn't cover it.", "Our tests had no ²H, and no ¹⁴N in a molecule. Where water or a CH₃, NH₃ or NH₄ group turns, a measured coupling is an average, and can be far smaller.", "The remaining notes are on the crystal's structure and ground state.", "Without spin–orbit coupling, a narrow gap in r²SCAN+rVV10 of a compound of Sb, Te, Hg or Tl can be too wide as well as too narrow.", "With spin–orbit coupling a gap in r²SCAN+rVV10 is usually too narrow, so it needn't be nearer the real one than the gap without."], "values": {"sites": {"Hg": {"Vzz_1e21_V_per_m2": -27.0, "asymmetry": 0.71, "Vzz_axis": "at 68° to its shortest bond (to N)", "isotope": "201Hg", "quadrupole_coupling_size_MHz": 253, "highest_NQR_line_MHz": 137}, "C1": {"Vzz_1e21_V_per_m2": 3.68, "asymmetry": 0.07}, "C2": {"Vzz_1e21_V_per_m2": 3.48, "asymmetry": 0.65}, "C3": {"Vzz_1e21_V_per_m2": 4.17, "asymmetry": 0.04}, "C4": {"Vzz_1e21_V_per_m2": 3.49, "asymmetry": 0.19}, "C5": {"Vzz_1e21_V_per_m2": 2.16, "asymmetry": 0.79}, "C6": {"Vzz_1e21_V_per_m2": 2.99, "asymmetry": 0.59}, "N1": {"Vzz_1e21_V_per_m2": -7.25, "asymmetry": 0.23, "isotope": "14N", "quadrupole_coupling_size_MHz": 3.58, "highest_NQR_line_MHz": 2.9}, "N2": {"Vzz_1e21_V_per_m2": -10.8, "asymmetry": 0.19, "isotope": "14N", "quadrupole_coupling_size_MHz": 5.33, "highest_NQR_line_MHz": 4.26}, "N3": {"Vzz_1e21_V_per_m2": -11.8, "asymmetry": 0.24, "isotope": "14N", "quadrupole_coupling_size_MHz": 5.85, "highest_NQR_line_MHz": 4.74}, "H1": {"Vzz_1e21_V_per_m2": 2.65, "asymmetry": 0.05, "isotope": "2H", "quadrupole_coupling_size_MHz": 0.183, "highest_NQR_line_MHz": 0.14}, "H2": {"Vzz_1e21_V_per_m2": 2.68, "asymmetry": 0.08, "isotope": "2H", "quadrupole_coupling_size_MHz": 0.185, "highest_NQR_line_MHz": 0.143}, "H3": {"Vzz_1e21_V_per_m2": 2.72, "asymmetry": 0.04, "isotope": "2H", "quadrupole_coupling_size_MHz": 0.188, "highest_NQR_line_MHz": 0.143}, "H4": {"Vzz_1e21_V_per_m2": 2.69, "asymmetry": 0.05, "isotope": "2H", "quadrupole_coupling_size_MHz": 0.186, "highest_NQR_line_MHz": 0.142}, "I1": {"Vzz_1e21_V_per_m2": 62.0, "asymmetry": 0.09, "isotope": "127I", "quadrupole_coupling_size_MHz": 1031, "highest_NQR_line_MHz": 309}, "I2": {"Vzz_1e21_V_per_m2": 52.4, "asymmetry": 0.65, "isotope": "127I", "quadrupole_coupling_size_MHz": 871, "highest_NQR_line_MHz": 244}}}, "structure": {"cell": {"a": 7.11, "b": 7.937, "c": 9.643, "alpha": 84.15, "beta": 77.32, "gamma": 67.41}, "sites": [["Hg", "2i", 0.2485, 0.0742, 0.1573], ["C", "2i", 0.0753, 0.6727, 0.2884], ["C", "2i", 0.1194, 0.5097, 0.2236], ["C", "2i", 0.1475, 0.6668, 0.412], ["C", "2i", 0.2608, 0.4987, 0.467], ["C", "2i", 0.2941, 0.3422, 0.3963], ["C", "2i", 0.4039, 0.1599, 0.4523], ["N", "2i", 0.2248, 0.348, 0.2766], ["N", "2i", 0.3614, 0.0205, 0.4183], ["N", "2i", 0.4595, 0.857, 0.466], ["H", "2i", -0.0133, 0.8006, 0.2411], ["H", "2i", 0.0677, 0.5091, 0.1259], ["H", "2i", 0.1167, 0.7907, 0.466], ["H", "2i", 0.3183, 0.4877, 0.564], ["I", "2i", 0.1678, 0.8016, 0.8265], ["I", "2i", 0.4248, 0.253, 0.8876]], "relaxed_in": "r²SCAN+rVV10", "starting_structure": "a measured one from the Crystallography Open Database"}, "ground_state": {"method": "r²SCAN+rVV10", "program": "dft", "energy_above_hull_meV_per_atom": 293, "magnetic_order": "none"}, "notes_on_the_results": {"notes": ["The remaining notes are on the crystal's structure and ground state.", "Its volume ends 5% smaller than in the measured structure from which it began. The calculation leaves out thermal and zero-point expansion."]}, "run_times": {"this_property": ["r²SCAN+rVV10 single point with electric field gradients (32 atoms, 90 k-points): 3.7 min on 4 vCPUs (Intel Xeon)."]}}